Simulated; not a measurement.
{"formula": "LaPd2Sn2", "space_group": "P2_1/m", "property": "Mössbauer parameters", "of": {"nucleus": "119Sn"}, "method": {"name": "r²SCAN", "program": "dft", "known_error": "In our tests its isomer shifts missed 27 measured ones by 0.12 mm/s on average, and its splittings were typically a quarter off, and too large for tin(II)."}, "notes": ["The parameters are for atoms at rest. Velocities are for the γ ray of 23.87 keV. The splitting has the sign of eQVzz, for the excited level's tabulated quadrupole moment Q of −132 mb (Stone, IAEA, INDC(NDS)-0833, 2021). A site's number counts its element's sites in the structure's order.", "The isomer shift is against CaSnO₃ or SnO₂, from the density at the nucleus by a straight line that is fitted to the measured shifts of 27 sites. How well it ranks similar crystals hasn't been tested.", "Spin–orbit coupling is left out, which can move the gradients at and beside Sn. In our tests it moved some heavy elements' by next to nothing, and Bi's in Bi₂Se₃ by over half."], "values": {"sites": {"Sn1": {"isomer_shift_mm_per_s": 1.72, "quadrupole_splitting_mm_per_s": -0.29, "Vzz_1e21_V_per_m2": 3.32, "asymmetry": 0.52, "Vzz_axis": "at 32° to its shortest bond (to Pd)"}, "Sn2": {"isomer_shift_mm_per_s": 1.79, "quadrupole_splitting_mm_per_s": 1.15, "Vzz_1e21_V_per_m2": -13.8, "asymmetry": 0.05, "Vzz_axis": "along c"}}, "mean_isomer_shift_mm_per_s": 1.75}, "structure": {"cell": {"a": 4.653, "b": 4.635, "c": 10.566, "beta": 91.2}, "sites": [["La", "2e", 0.2397, 0.25, 0.244], ["Pd", "2e", 0.2564, 0.25, 0.6287], ["Pd", "2e", 0.7867, 0.25, 0.0009], ["Sn", "2e", 0.2778, 0.25, 0.877], ["Sn", "2e", 0.7506, 0.25, 0.5002]], "relaxed_in": "r²SCAN", "starting_structure": "a calculated one from the Alexandria database"}, "ground_state": {"method": "r²SCAN", "program": "dft", "energy_above_hull_meV_per_atom": 0, "magnetic_order": "none"}, "notes_on_the_results": {"notes": ["By Löwdin's projections, Sn1's valence shell holds 1.38 s and 2.92 p electrons, of which the p orbital along the axis of Vzz holds 0.94 electrons, and the two across it 0.99 each on average; Sn2's valence shell holds 1.39 s and 2.80 p electrons, of which the p orbital along the axis of Vzz holds 1.07 electrons, and the two across it 0.86 each on average. These counts move charge from anions to cations, so they compare only between sites with like neighbours, and to about 0.03 electron. In our tests such counts followed large changes of a gradient, but not always those of about 10%. In a few test crystals an s electron was worth about +3.6 mm/s of shift, and a p electron −0.4."]}, "run_times": {"this_property": ["r²SCAN single point with electric field gradients, 2 runs (10 atoms): 22 s (800 k-points) and 48 s (1,728 k-points) on 16 vCPUs (AMD EPYC).", "r²SCAN single point (10 atoms, 384 k-points): 35 s on 16 vCPUs (AMD EPYC).", "Together these used 28 vCPU-minutes."]}}